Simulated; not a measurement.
{"formula": "MnNiSb", "space_group": "F-43m", "property": "the band gap in LAK, TASK, mTASK or HLE17, semilocal stand-ins for a hybrid", "method": {"name": "a meta-GGA made for gaps, starting from the crystal as relaxed in r²SCAN", "program": "VASP 6.6.1", "settings": {"functional": "LAK"}, "run_in": "LAK", "in_general": "Each meta-GGA is self-consistent on the ground state's structure and magnetic order, without spin–orbit coupling. In our tests against measured gaps, mean errors for s–p semiconductors and wide-gap insulators were: TASK +0.1 and −0.5 eV, mTASK +0.4 and +0.5, LAK −0.2 and −2.4, HLE17 −0.3 and −1.7, and r²SCAN −0.6 and −2.5. All were low for oxides with empty d shells, and TASK averaged −0.7 in oxides and fluorides. VASP gives the levels, and our own scripts find the band edges. Any check in GPAW calls Libxc through a wrapper of our own for LAK and HLE17, and makes some of its PAW files afresh."}, "values": {"band_gap_in_LAK_in_eV": 0, "excess_of_the_least_direct_gap_over_the_band_gap_in_LAK_in_eV": null}, "structure": {"cell": {"a": 5.89}, "sites": [["Mn", "4a", 0, 0, 0], ["Ni", "4c", 0.25, 0.25, 0.25], ["Sb", "4b", 0.5, 0.5, 0.5]], "relaxed_in": "r²SCAN", "starting_structure": "a measured one from the Crystallography Open Database"}, "notes_on_the_results": {"notes": ["Band gap in LAK, by VASP, on the structure and in the magnetic order that r²SCAN gave: none, so it is a metal. It keeps the ground state's symmetry and order of moments, so a gapped state with the orbitals or the charges ordered otherwise would be missed.", "Band gap in r²SCAN itself, by our DFT code in the ground state: none, so it is a metal.", "Moments within atomic spheres in LAK: Mn 3.90 μB (r²SCAN has 3.88), Ni 0.26 μB (r²SCAN has 0.18)."]}, "run_times": {"this_calculation": ["VASP, LAK ground state and band-edge search, including its r²SCAN start (3 atoms, 432 k-points, spin-polarised): 2.3 min on 16 vCPUs (Intel Xeon)."]}}